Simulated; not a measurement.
{"formula": "SrCa2IrO6", "space_group": "P2_1/c", "property": "refractive index and optical absorption", "method": {"name": "r²SCAN by independent particles, moved to HSE06's gap, without excitons, local fields, phonons or spin–orbit coupling", "program": "dft", "known_error": "We have no test on magnets, and in our tests on 54 other crystals with direct gaps over 1.2 eV, it missed the refractive index measured below the gap by 3% on average."}, "notes": ["Spin–orbit coupling, which is left out, may change the gap and this spectrum.", "The onsets share the error of HSE06's gap. In our one test on a magnet of a 4d or 5d metal HSE06's gap was about 2 eV wider than the measured one, and in 44 magnetic insulators of 3d metals it missed by 0.7 eV on average.", "The remaining notes are on the crystal's structure and ground state.", "With spin–orbit coupling a gap in r²SCAN is usually too narrow, so it needn't be nearer the real one than the gap without.", "The magnetic orders were compared without spin–orbit coupling, which is strong on Ir, and can change which is lowest.", "r²SCAN can choose the wrong magnetic order, or give one to a crystal that really has none."], "caution": "Some of these results are doubtful; see the notes after them.", "values": {"refractive_index_at_long_wavelengths": 2.28, "electronic_permittivity": 5.19, "refractive_index_at_589_nm": 2.63, "refractive_index_at_589_nm_by_polarisation": {"along c": 2.49, "along b": 2.59, "perpendicular to the bc plane": 2.81}, "birefringence_at_long_wavelengths": 0.119, "birefringence_at_589_nm": 0.319, "abbe_number": null, "onset_of_direct_absorption_at_1_per_μm_eV": 2.31, "onset_above_band_gap_eV": 0.1, "onset_of_direct_absorption_at_10_per_μm_eV": 2.42, "direct_absorption_at_589_nm_per_μm": 0, "efficiency_of_an_ideal_solar_cell_0.5_μm_thick_by_direct_absorption_percent": 16.0}, "structure": {"cell": {"a": 5.574, "b": 6.012, "c": 9.799, "beta": 123.74}, "sites": [["Sr", "2a", 0, 0, 0], ["Ca", "4e", 0.2175, 0.0495, 0.7293], ["Ir", "2d", 0.5, 0, 0.5], ["O", "4e", 0.1735, 0.1617, 0.4637], ["O", "4e", 0.2518, 0.7393, 0.4052], ["O", "4e", 0.4095, 0.0891, 0.2856]], "relaxed_in": "r²SCAN", "starting_structure": "a calculated one from the Alexandria database"}, "ground_state": {"method": "r²SCAN", "program": "dft", "energy_above_hull_meV_per_atom": 72, "magnetic_order": "antiferromagnetic"}, "notes_on_the_results": {"notes": ["Every transition is moved up by 1.20 eV, which makes the least direct gap 2.21 eV, as in HSE06. That is also its band gap.", "The transition across r²SCAN's least direct gap is weak: its Kane energy 2|p|²/m is 0.02 eV, as a mean over polarisations. No transition at that point up to 3.0 eV higher has a mean Kane energy of 1 eV.", "The polarisations' onsets lie close together: their spread, from where one reaches 1 per μm to where all do, is 0.05 eV.", "Up to 9 eV, the mean ε₂, smoothed by 0.1 eV, has peaks of 5.8 at 2.6 eV, 8.4 at 3.8 eV, 1.6 at 5.6 eV and 5.4 at 7.6 eV.", "The mean index rises by 0.8675 from 656 to 486 nm, for an Abbe number of 1.9, which doesn't count, since the crystal absorbs at or near those wavelengths.", "Sunlight (AM1.5G) offers 10.4 mA/cm² above the band gap of 2.21 eV, of which a film 500 nm thick on a mirror, with no reflection at its front, absorbs 9.1. With only the radiative loss of a perfect absorber with that gap, a film's efficiency would be 16.0%. That is as uncertain as the absorption near the edge.", "The shift exceeds the gap that it corrects, so the strength of the absorption near the edge is uncertain. Where that absorption is strong, the index is uncertain too, even at long wavelengths. In a magnet one shift for all transitions is crude, and those within an ion's own shell, which colour many such crystals, are missing. If p, d or f levels of Ir form a band edge, spin–orbit coupling mixes them, which can brighten a weak or forbidden transition, though not one that parity forbids.", "The remaining notes are on the crystal's structure and ground state.", "The ground state's band edges weren't searched for again with spin–orbit coupling, so its gap with that may be too wide.", "Without a U, the gap in r²SCAN of a compound with moments on an open d shell can be several times too narrow."]}, "run_times": {"this_property": ["HSE06 single point with band energies (40 atoms, 18 k-points, bands at 9 k-points, spin-polarised): 59 s on 32 vCPUs (AMD EPYC).", "r²SCAN single point with independent-particle optics (40 atoms, 72 k-points, 36-point k-mesh for the optics, 364 bands, k·p interpolation between the k-points, spin-polarised): 2.9 min on 16 vCPUs (AMD EPYC).", "r²SCAN single point with independent-particle optics (40 atoms, 72 k-points, 1 k-point for the optics, 131 empty bands, spin-polarised): 1.8 min on 16 vCPUs (AMD EPYC).", "Together these used 1.8 vCPU-hours."]}}